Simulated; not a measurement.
{"material": "amorphous Ge₁₄Sb₉Te₇₇", "family": "selector and phase-change alloys", "design": {"base": "Te", "second": "Ge", "second_percent": 14, "third": "Sb", "third_percent": 9, "fourth": null, "fourth_percent": 0}, "nominal_atomic_percent": {"Ge": 14.0, "Sb": 9.0, "Te": 77.0}, "method": "One cell of this glass, which learned potentials quenched from the melt and DFT then relaxed. One cell's values scatter about the glass's. The melts were cooled under a load, which was chosen to bring six trial glasses near their measured densities. So fast a quench leaves more disorder than a real glass has, and the composition may really crystallise or unmix. VASP then calculated the cells in r²SCAN+rVV10 at one k-point, without spin. A cell counts as relaxed if no force is over 0.15 eV/Å. A learned potential proposes how the ions follow a strain or a field, and directions in which it slides are pinned. That can leave one cell's modulus a fifth too high. The moduli are Voigt's averages, an upper bound. Neighbours are counted within 0.4 Å of the sum of their covalent radii but not across four-membered rings, and their means are over the atoms. The mean bond length averages each kind of bond's median. The formation energy is from the elements' crystals and molecules, whose runs had their own cutoff and k-meshes, with no correction. The electrons' responses are plain r²SCAN's. The spectrum is of independent electrons on a finer mesh, with the empty bands raised by HSE06's shift. Tauc's line is fitted where α is 100,000 to 400,000 per cm. The index is at 1550 nm, from that spectrum alone. The index leaves out the defects' absorption, below the Tauc gap or under 0.25 eV in r²SCAN. A nearly gapless cell's index can be a fifth from the others'.", "check_against_measurements": {"summary": "Against measurements on chalcogenide films and glasses, this method's mean error, and its root-mean-square error in a change, were: density 3% low and 4% (32 cases, and 1 with no value); Young's modulus 14% low and 20% (32 cases); index 7% high and 11% (18 cases); dielectric constant κ 4% high and 24% (8 cases, and 2 with no value); Tauc gap 22% low and 29% (27 cases). Over amorphous materials of all sorts, they were 1% high and 2% for 50 bond lengths, and 1% high and 13% for 53 coordination numbers. Between like materials the Tauc gap did no better than predicting no change. There were too few cases to judge dielectric constant κ. No formation energy or thermal conductivity was compared.", "properties": {"density": {"bar": "met", "least_change_taken_as_resolved": "10%"}, "Young's modulus": {"bar": "missed, with an error in a change of 20%, against a bar of 13% and 44% for predicting no change", "least_change_taken_as_resolved": "22%"}, "refractive index": {"bar": "missed, with an error in a change of 11%, against a bar of 3.5% and 22% for predicting no change", "least_change_taken_as_resolved": "13%"}, "mean bond length": {"bar": "missed, with an error in a change of 2.7% among films, against a bar of 2% and 22% for predicting no change", "least_change_taken_as_resolved": "4%"}, "mean coordination number": {"bar": "missed, with an error in a change of 13% (15% among films), against a bar of 10% and 69% for predicting no change", "least_change_taken_as_resolved": "17%"}}, "failed": {"Tauc gap, between like materials": "an error in a change of 29%, against a bar of 9% and 24% for predicting no change"}}, "atoms_in_the_cell": {"Ge": 14, "Sb": 10, "Te": 78}, "density_g_per_cm3": 5.582, "youngs_modulus_gpa": 18.954, "mean_coordination": 2.529, "mean_bond_length_angstrom": 2.765, "formation_energy_ev_per_atom": 0.061, "static_dielectric_constant": 28.182, "refractive_index": 4.629, "tauc_gap_ev": 0.641, "bulk_modulus_gpa": 15.081, "shear_modulus_gpa": 7.344, "electronic_dielectric_constant": 17.286, "hse06_gap_between_levels_at_gamma_ev": 0.907, "failures": [], "structure_from_the_learned_potential": {"cubic_cell_side_angstrom": 15.218, "positions_angstrom": {"Ge": [[8.412, 10.172, 7.408], [0.494, 4.539, 5.168], [0.23, 1.196, 7.086], [6.575, 1.793, 3.703], [10.806, 11.37, 10.132], [8.092, 0.196, 11.877], [6.033, 7.368, 3.912], [9.929, 3.595, 11.902], [8.972, 1.289, 2.982], [4.556, 14.778, 13.411], [2.672, 9.507, 8.827], [2.464, 7.317, 11.918], [5.838, 4.487, 6.408], [10.482, 14.164, 5.248]], "Sb": [[8.987, 2.274, 7.013], [0.352, 7.967, 5.648], [14.503, 11.337, 7.578], [11.181, 9.813, 13.408], [1.997, 3.944, 14.546], [4.054, 9.6, 12.177], [8.066, 10.655, 3.856], [15.11, 11.46, 10.559], [7.348, 11.649, 13.106], [12.033, 5.854, 14.975]], "Te": [[9.733, 5.834, 13.34], [12.976, 1.402, 7.907], [9.21, 7.666, 7.714], [11.791, 5.404, 6.013], [1.726, 11.711, 3.093], [13.455, 3.608, 13.869], [10.958, 12.5, 12.499], [10.144, 0.096, 10.31], [3.577, 6.339, 14.837], [2.367, 5.736, 3.788], [2.604, 15.213, 0.808], [1.026, 5.811, 7.391], [0.802, 5.847, 1.516], [9.86, 2.37, 0.695], [10.204, 11.172, 5.703], [8.601, 14.532, 14.328], [13.937, 13.308, 1.732], [13.653, 5.679, 3.955], [12.08, 0.244, 1.119], [11.636, 1.651, 12.26], [2.2, 14.053, 4.666], [0.768, 8.131, 9.912], [4.804, 0.98, 7.293], [4.995, 8.667, 9.649], [13.373, 6.112, 11.694], [2.23, 10.044, 6.354], [10.886, 1.772, 4.781], [5.89, 5.437, 13.604], [5.64, 14.805, 2.216], [8.285, 11.604, 9.547], [12.111, 12.791, 8.344], [0.406, 3.016, 10.803], [3.905, 2.943, 5.476], [5.001, 12.374, 14.529], [13.741, 11.332, 4.639], [3.658, 2.57, 1.197], [6.681, 8.802, 12.952], [3.927, 5.431, 10.738], [0.605, 0.802, 14.129], [8.209, 10.063, 0.108], [13.179, 14.018, 4.809], [8.171, 4.283, 5.25], [11.443, 8.476, 1.693], [14.045, 9.945, 13.797], [8.606, 7.868, 3.643], [5.938, 14.316, 11.024], [11.71, 8.994, 10.715], [6.394, 1.006, 15.118], [7.595, 5.498, 0.628], [1.904, 12.211, 14.108], [1.916, 2.688, 8.489], [14.299, 12.879, 14.19], [10.562, 11.162, 1.424], [6.333, 3.441, 8.788], [4.529, 11.412, 3.219], [14.026, 2.232, 1.109], [1.24, 13.989, 7.324], [11.226, 8.183, 5.71], [6.225, 10.607, 6.075], [1.945, 9.881, 0.44], [3.363, 3.001, 12.03], [7.172, 0.198, 5.883], [10.956, 4.548, 2.047], [2.626, 11.8, 10.067], [2.032, 14.809, 11.892], [0.354, 6.587, 13.338], [7.466, 2.704, 12.175], [13.406, 3.828, 9.187], [13.499, 8.604, 7.64], [14.786, 14.289, 10.467], [5.11, 6.973, 6.338], [14.139, 9.215, 1.265], [7.66, 5.753, 9.849], [4.6, 8.835, 2.255], [5.684, 5.09, 2.634], [0.512, 1.965, 4.602], [10.286, 4.667, 9.502], [9.397, 13.891, 2.748]]}}, "structure_relaxed_by_dft": {"cubic_cell_side_angstrom": 15.362, "positions_angstrom": {"Ge": [[8.499, 10.811, 7.176], [0.492, 4.456, 5.384], [0.184, 0.979, 7.342], [6.993, 1.844, 4.005], [10.849, 11.605, 10.119], [8.325, 0.417, 12.098], [6.16, 7.121, 3.808], [10.007, 3.894, 11.934], [9.215, 1.315, 2.877], [4.905, 14.787, 13.749], [2.416, 9.74, 8.82], [2.512, 7.6, 11.786], [5.925, 4.288, 6.667], [10.147, 14.06, 5.034]], "Sb": [[9.84, 2.282, 6.834], [0.025, 7.808, 5.666], [14.491, 11.402, 7.405], [11.914, 10.026, 13.332], [2.143, 3.766, 15.096], [4.237, 9.796, 12.004], [7.432, 10.657, 3.572], [14.889, 11.894, 10.718], [7.71, 11.575, 13.107], [12.078, 6.114, 15.244]], "Te": [[9.885, 6.12, 13.399], [13.105, 0.961, 8.349], [9.267, 8.35, 7.755], [11.898, 4.979, 6.795], [0.944, 10.933, 2.79], [13.605, 3.979, 14.132], [11.325, 12.675, 12.46], [10.345, 0.334, 10.472], [3.605, 6.282, 0.009], [2.128, 5.594, 3.679], [2.882, 15.165, 1.275], [0.99, 5.835, 7.549], [0.357, 5.121, 1.607], [9.955, 2.387, 0.562], [10.011, 11.395, 5.12], [8.8, 14.876, 14.527], [14.078, 13.501, 1.761], [13.513, 5.388, 4.477], [12.201, 15.34, 0.75], [11.803, 1.993, 12.287], [1.852, 14.708, 4.511], [0.649, 8.214, 10.005], [5.201, 0.731, 7.39], [4.872, 9.035, 9.352], [13.735, 6.474, 12.309], [1.943, 9.969, 6.284], [11.34, 1.794, 4.447], [5.696, 5.581, 13.75], [5.257, 14.159, 2.648], [8.384, 12.187, 9.37], [12.055, 12.803, 8.135], [0.681, 3.058, 10.987], [4.177, 2.575, 5.639], [5.426, 12.311, 14.708], [13.718, 11.594, 4.716], [3.87, 2.412, 1.584], [6.92, 8.857, 12.601], [3.896, 5.718, 10.497], [0.676, 0.881, 14.549], [8.738, 9.859, 15.131], [12.876, 14.299, 4.714], [8.213, 4.039, 5.231], [11.987, 8.884, 2.211], [14.777, 10.512, 13.266], [8.666, 8.037, 3.545], [6.148, 14.607, 11.345], [11.338, 9.112, 10.713], [6.5, 0.936, 15.356], [7.761, 5.51, 0.374], [2.332, 12.309, 14.403], [1.934, 2.543, 8.552], [14.907, 13.318, 14.451], [10.731, 11.226, 1.331], [6.463, 3.346, 9.081], [3.515, 12.459, 4.077], [14.0, 2.073, 1.114], [1.288, 13.953, 7.2], [10.993, 8.149, 5.631], [6.139, 10.841, 6.1], [2.402, 9.899, 0.631], [3.277, 3.425, 11.954], [7.802, 0.12, 6.154], [10.669, 4.744, 1.976], [2.321, 11.938, 10.251], [2.4, 14.948, 12.48], [0.911, 6.676, 13.631], [7.614, 2.915, 12.33], [13.304, 3.651, 8.833], [13.332, 8.599, 7.495], [15.031, 14.633, 11.122], [5.149, 6.735, 6.213], [14.625, 9.061, 1.287], [7.435, 5.828, 9.972], [4.998, 9.043, 2.561], [6.099, 4.801, 2.57], [15.302, 1.928, 4.88], [10.106, 5.14, 9.601], [9.137, 14.076, 2.55]]}}, "run_times": ["melt and quench on a learned NEP in LAMMPS, and an anneal on PET-MAD-S 1.6, 6 runs (97 to 102 atoms): 779 to 1,205 s each on 4 vCPUs (AMD EPYC).", "r²SCAN+rVV10 relaxation in VASP, 6 runs (97 to 102 atoms): 715 to 3,438 s each on 16 vCPUs (AMD EPYC, Intel Xeon).", "r²SCAN response to a field in VASP, with no result: 143 s on 16 vCPUs (AMD EPYC).", "r²SCAN+rVV10 elastic constants in VASP, 6 runs (97 to 102 atoms): 1,129 to 1,974 s each on 16 vCPUs (AMD EPYC).", "HSE06 levels in VASP, 4 runs (97 to 102 atoms): 169 to 335 s each on 16 vCPUs (AMD EPYC, Intel Xeon).", "r²SCAN optical spectrum in VASP, 4 runs (97 to 102 atoms): 433 to 1,160 s each on 16 vCPUs (AMD EPYC, Intel Xeon).", "r²SCAN response to a field in VASP, 3 runs (98 to 102 atoms): 2,734 to 4,497 s each on 16 vCPUs (AMD EPYC, Intel Xeon).", "r²SCAN+rVV10 force constants in VASP, 3 runs (98 to 102 atoms): 459 to 752 s each on 16 vCPUs (AMD EPYC, Intel Xeon)."]}